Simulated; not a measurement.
{"series": "Capture at the levels of Mg_Si–O_i in 4H-SiC", "what_changes": "the charge", "about": "These values are gathered from the members' own records, and the series may have further members that aren't given here. A pair of members is compared in the methods that have both. The methods disagree on it if two put it in opposite orders, each by more than any stated margin, and it's otherwise too close to tell if one is within that margin. Signs are counted likewise. A percentage is null where the mean size is within the margin. Agreement between methods doesn't show that they're right.", "quantities": [{"quantity": "the level above the valence band, in eV", "methods_and_checks": ["DFT, in supercells of 120 to 224 sites, with the screened hybrid HSE06, r²SCAN with 1/ε∞ of exact exchange (DD-r²SCAN), the middle-range hybrid HISS and plain r²SCAN. Each has its own band edges and its own curves, along the line between the two charges' minima. A small v is a vacancy. HSE06's levels passed their lab check, missing 55 measured ones, mostly in Si, Ge and GaN, by 0.13 eV on average (10% of the gap), while HISS's and r²SCAN's failed it. HSE06's differences within a host missed by 0.14 eV, nearly their own mean size, its only three in oxides were about 0.4 eV too shallow, and no gate oxide or silicon nitride was checked."], "members": [{"member": "(+1/0)", "note": "It lies on the quasi-cubic site of Si. Its own record has further notes.", "HSE06": 0.28, "DD-r²SCAN": 0.48, "HISS": 0.52, "r²SCAN": 0.09}, {"member": "(0/-1)", "note": "It lies on the quasi-cubic site of Si. Its own record has further notes.", "HSE06": 0.96, "DD-r²SCAN": 0.97, "HISS": 1.04, "r²SCAN": 0.65}], "agreement": {"margin": 0.03, "all methods": {"on_each_member's_sign": {"agree": 2, "disagree": 0}, "on_each_pair's_order": {"disagree": 0}}, "DD-r²SCAN against HSE06": {"on_each_member's_sign": {"agree": 2, "disagree": 0}, "on_each_pair's_order": {"disagree": 0}, "mean_difference": 0.105, "mean_absolute_difference_as_percent_of_the_mean_size": 16.9, "mean_absolute_difference_in_changes_between_members_as_percent_of_their_mean_size": 27.9}, "HISS against HSE06": {"on_each_member's_sign": {"agree": 2, "disagree": 0}, "on_each_pair's_order": {"disagree": 0}, "mean_difference": 0.16, "mean_absolute_difference_as_percent_of_the_mean_size": 25.8, "mean_absolute_difference_in_changes_between_members_as_percent_of_their_mean_size": 23.5}, "r²SCAN against HSE06": {"on_each_member's_sign": {"agree": 2, "disagree": 0}, "on_each_pair's_order": {"disagree": 0}, "mean_difference": -0.25, "mean_absolute_difference_as_percent_of_the_mean_size": 40.3, "mean_absolute_difference_in_changes_between_members_as_percent_of_their_mean_size": 17.6}}}, {"quantity": "the mean of the two charges' relaxation energies, in eV", "methods_and_checks": ["DFT, in supercells of 120 to 224 sites, with the screened hybrid HSE06, r²SCAN with 1/ε∞ of exact exchange (DD-r²SCAN), the middle-range hybrid HISS and plain r²SCAN. Each has its own band edges and its own curves, along the line between the two charges' minima. A small v is a vacancy. These missed their lab check: 20 in HSE06, mostly in GaN, were too large by 0.17 eV on average (53% of their mean), as an offset and not a factor, though changes within a host were good to 28%."], "members": [{"member": "(+1/0)", "note": "It lies on the quasi-cubic site of Si. Its own record has further notes.", "HSE06": 0.31, "DD-r²SCAN": 0.41, "HISS": 0.45}, {"member": "(0/-1)", "note": "It lies on the quasi-cubic site of Si. Its own record has further notes.", "HSE06": 0.42, "DD-r²SCAN": 0.41, "HISS": 0.53, "r²SCAN": 0.31}]}, {"quantity": "the classical barrier to capturing a hole, in eV, where the level is in the gap and the curves give one under 2.5", "methods_and_checks": ["DFT, in supercells of 120 to 224 sites, with the screened hybrid HSE06, r²SCAN with 1/ε∞ of exact exchange (DD-r²SCAN), the middle-range hybrid HISS and plain r²SCAN. Each has its own band edges and its own curves, along the line between the two charges' minima. A small v is a vacancy. These missed their lab check: half of 16 in HSE06 were 0.12 to 2.3 eV where the measured activation energy is under 0.09, so a high one doesn't show that the real capture is slow."], "members": [{"member": "(+1/0)", "note": "It lies on the quasi-cubic site of Si. Its own record has further notes. HISS's rests on an extended curve. In HSE06 the carrier moves to other atoms on the way to the valence band, and the curves follow it.", "HSE06": 0.0, "DD-r²SCAN": 0.03, "HISS": 0.01, "r²SCAN": 0.02}, {"member": "(0/-1)", "note": "It lies on the quasi-cubic site of Si. Its own record has further notes."}]}]}